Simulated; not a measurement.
{"title": "A matched pair for the selective deposition of Ru: Ru(dmpd)₂, with no inhibitor, on Ru(0001) and on hydroxylated Si₃N₄", "precursor": "Ru(dmpd)₂ [bis(2,4-dimethylpentadienyl)ruthenium]", "co-reactant": "H₂ [hydrogen]", "series": ["Selective deposition: each precursor, with no inhibitor, on two surfaces. The first is bare Ru(0001), and the second is β-Si₃N₄(0001) with 6.0 OH and 6.0 NH per nm²", "Selective deposition: Ru(dmpd)₂ [bis(2,4-dimethylpentadienyl)ruthenium], with no inhibitor, on two surfaces. The first is bare Ru(0001), and the second is each member in turn"], "method": "Plane-wave PAW DFT, on periodic slabs. Learned potentials quenched any glass and proposed the poses and paths, and r²SCAN+rVV10 refined the lowest, so it gives the structures, bond lengths and charges. The other functionals' energies are single points on those structures, with hybrids only where the slab has a gap. A lower pose or path may exist, and only a few sorts of first reaction were searched.", "known_errors": "Such calculations failed our test of whether they predict a measured selectivity. A kinetic rule, which we fixed beforehand, turned their energies into a call of growth on one surface, on the other, or with no selectivity. It was right for 22 of 50 published cases (44%), where always saying “no selectivity” is right for 25. Of the 25 selective cases it got 6 and had 3 backwards, and it called 9 of the other 25 selective. Where all the functionals agreed it was right for 19 of 38. On 24 further cases it got 11, as does that same guess. This tests the slabs, the energies and that rule together, and says nothing of any one energy's accuracy. The simpler comparisons of rates that are given here weren't tested themselves, and neither they nor the methods' agreement should be read as a forecast of whether or where a film grows. Each surface is one small, ideal patch, which is taken to stay as it is. A rate is that of the most reactive site that was found, however scarce, so a face with few such sites can seem as reactive as one with many. Steps, grain boundaries, dirt, later reactions, the precursor's decomposition in the gas and the growth of nuclei are left out, so a ratio of first steps' rates isn't a film's selectivity. This method's transition states missed our check against measurements: r²SCAN+rVV10 put 18 of 19, mostly of small molecules on silicon and metals, lower against the gas than experiments do, and was off by 0.38 eV on average (76% of their mean size, or 3.7 decades in a rate at 250 °C), and rev-vdW-DF2 by 0.30 eV (59%). A second check judged r²SCAN+rVV10's mean errors by pass marks that we fixed beforehand. Its measurements are mostly of small molecules, and its desorptions mostly of weakly bound ones, near 200 K. The 55 free-energy barriers to desorption from metals were 22% off, mostly too high, which passes, but is no better than guessing one value for all (rev-vdW-DF2 was 30% off, mostly too low, and misses). Without Au and Ag r²SCAN+rVV10's error is 32%, which would miss. The 31 on bare oxides and graphite were 18% off, which passes (rev-vdW-DF2 was 29% off, and misses). The 20 prefactors of desorption were 1.5 decades off, mostly too high, which only just passes, but is no better than guessing one value for all. The 16 free-energy barriers to a first reaction on metals were 26% off, mostly too low, which misses (rev-vdW-DF2 was 26% off, mostly too low, and misses). The 14 free-energy barriers to a layer's decomposition on metals were 51% off, mostly too high, which misses, and is no better than guessing one value for all (rev-vdW-DF2 was 50% off, and misses). The worst was four times too high, in a perfect layer that left its fragments no free site, and 3 more layers gave no value. The 10 chances that a precursor reacts at a collision were 4.2 decades off, too high in 8, which misses, and is no better than guessing one value for all (rev-vdW-DF2 was 4.0 decades off, too high in 8, and misses). About half of those references are our estimates from the dose that saturates a face, whereas the calculation is for its best site. The 12 chances that H₂ or CH₄ reacts at a collision with a metal were 1.6 decades off, too high in 12, which passes (rev-vdW-DF2 was 1.0 decades off, too high in 10, and passes). The 43 full layers' densities were 27% off, which misses. On metals the outcome was right for 42 of 43 molecules that react on heating, and 18 of 27 that leave whole, which misses. Another 5 of its slowest cases hadn't ended. No rate was checked for a precursor of Mo, Ru or Hf, on a native oxide, or for any precursor on a layer. The hydroxylated Si₃N₄ slab isn't in its lowest form. The values here count from the slab as it was prepared, unless they say otherwise.", "definitions": "Energies are electronic ones, in eV, with no zero-point term. A binding energy, a top and a reaction energy count from the surface and the molecule apart, and are negative where they lie lower. A reaction's top is its highest saddle, or what stands in for one, and its products may lie higher still. Its barrier is that top above the whole molecule's bound state, as it's given. No barrier was searched between that state and the gas or a path's start, so the desorption barrier is taken as the binding's size. A reaction's values are those of the site where its path was followed, and its product may lie lower at another. A table of the fastest reaction's rates takes each method's own fastest at each temperature. Where an earlier saddle is given, though, it does lie between the gas and the bound state, and the top is the highest after it. A star marks what is bound to the surface, and ·H a molecule or ligand that has taken up a hydrogen.", "rates": {"about": "Rates are by transition-state theory, from each named method's energies on r²SCAN+rVV10's structures, with a value for each temperature. The spread is the range of the methods' logarithms. rev-vdW-DF2 and optB88-vdW are close kin, so their agreement shows little. Gases are ideal, with their translation, rigid rotation, symmetry number and spin. Calculated vibrations are r²SCAN+rVV10's harmonic ones, of the whole molecule and of the surface's light atoms that it engages. A small imaginary one counts as real, and any under 50 cm⁻¹ is raised to that. Estimated vibrations come from a rule of ours, which turns a gas's rigid motions into soft vibrations and is fitted to calculated ones, so their prefactors are only typical ones. On 919 calculated states, most of them outside that fit, it misses the free energy's thermal part by 12% on average (about 13-fold in a rate at 280 °C), and by far more with bulky ligands, so it's shifted to match a like calculated state where there is one. Where H₂ meets a precursor's fragment, the estimate for a top or an added product is instead the median of the like calculated ones, which misses those by 7% on average. Every site is taken to cover 0.2 nm², to match the calculated one, to ignore its neighbours and to trap each molecule that strikes it while it's empty. Desorption follows from that by detailed balance. Where an earlier saddle lies between the gas and the bound molecule, desorption has to cross that too. “At once” marks a constant over kT/h, about 10¹³ s⁻¹, where this theory fails and no spread is given. A reaction's rate is how fast an unreacted site is converted for good, if that were its only reaction. A product can fall back until its by-product leaves, or until a further step uses it up, which is assumed to take a second. Only the time that a site spends unreacted is counted, so a rate can exceed that step's. An H atom that splits off an arriving molecule on a metal is assumed not to return. The rate includes the wait for a molecule, so it can't exceed the collisions, and methods that all reach that limit may still differ on the barrier. Tunnelling, other conformers and a weakly bound molecule's free gliding are left out, so the spread isn't the whole error. These are single steps on an ideal face, and not rates of growth.", "celsius": [150, 250, 350], "pressures_Pa": {"precursor": 10, "co-reactant": 100}}, "surfaces": {"Ru(0001)": {"is": "bare Ru(0001)", "work_function_eV": {"r²SCAN+rVV10": 5.15}}, "hydroxylated Si₃N₄": {"is": "β-Si₃N₄(0001) with 6.0 OH and 6.0 NH per nm²", "note": "The crystal's own narrow channels run straight through the slab, to its held back. Its lowest empty level lies at its back.", "slab's_band_edges_from_the_vacuum_eV": {"r²SCAN+rVV10": {"highest_filled": -6.61, "lowest_empty": -1.92}, "HSE06-D3(BJ)": {"highest_filled": -7.25, "lowest_empty": -2.17}}}}, "precursor_on_the_clean_surfaces": {"Ru(0001)": {"doubts": ["Some of these results are doubtful; see the notes after them."], "whole_molecule": {"shortest_distances_Å": {"its Ru to the face's Ru": 2.62, "its C to the face's Ru": 2.16}, "its_most_stretched_bond": "Ru–C, by 91%", "bader_charge_of_the_bound_molecule_e": -0.93, "binding_energy_eV": {"r²SCAN+rVV10": -3.71, "rev-vdW-DF2": -3.01, "optB88-vdW": -2.71, "spread": "1.00 eV (27%)"}, "vibrations": "calculated", "desorption": {"log10_prefactor_per_second_at_250_C": 19.7, "log10_rate_constant_per_second": {"r²SCAN+rVV10": [-27.1, -18.2, -12.1], "rev-vdW-DF2": [-18.8, -11.4, -6.5], "optB88-vdW": [-15.1, -8.5, -4.0], "spread": [12.0, 9.7, 8.1]}}}, "fastest_reaction_by_r²SCAN+rVV10_at_250_C": {"equation": "Ru(dmpd)₂ → C₁₄H₂₁Ru* + H*, by C–H scission", "doubts": ["Some of these results are doubtful; see the notes after them."], "sort": "scission of one of its C–H bonds", "lengths_at_its_top_Å": {"C–H, parting": 1.42}, "bader_charge_of_the_gas's_atoms_at_its_end_e": -1.31, "barrier_eV": {"r²SCAN+rVV10": 0.06, "rev-vdW-DF2": 0.06, "optB88-vdW": 0.1, "spread": "0.04 eV"}, "top_eV": {"r²SCAN+rVV10": -3.65, "rev-vdW-DF2": -2.96, "optB88-vdW": -2.6, "spread": "1.05 eV (29%)"}, "reaction_energy_eV": {"r²SCAN+rVV10": -4.45, "rev-vdW-DF2": -3.7, "optB88-vdW": -3.37, "spread": "1.08 eV (24%)"}, "vibrations": "calculated", "notes_on_the_results": {"doubts": ["On its path the molecule comes near its periodic image, so the values include that contact.", "Its reaction energy is that of a lower form of the product, to which no way was calculated."]}}, "log10_rate_of_the_fastest_reaction_per_site_per_second": {"r²SCAN+rVV10": [4.2, 4.1, 4.1], "rev-vdW-DF2": [4.2, 4.1, 4.1], "optB88-vdW": [4.2, 4.1, 4.1], "spread": [0.0, 0.0, 0.0]}, "notes_on_the_results": {"doubts": ["The bound molecule comes within 2.5 Å of its periodic image, so its energy includes that contact.", "The bound molecule has a bond far longer than in the gas (Ru–C, by 91%), so it's only loosely called whole. Its binding, and the barriers that count from it, are those of a molecule that has already opened or partly come apart."]}}}, "co_reactant_on_the_clean_surface": {"Ru(0001)": {"doubts": ["Some of these results are doubtful; see the notes after them."], "whole_molecule": {"shortest_distances_Å": {"its H to the face's Ru": 1.7}, "its_most_stretched_bond": "H–H, by 28%", "bader_charge_of_the_bound_molecule_e": -0.07, "binding_energy_eV": {"r²SCAN+rVV10": -0.68, "rev-vdW-DF2": -0.51, "optB88-vdW": -0.43, "spread": "0.25 eV (37%)"}, "vibrations": "calculated", "desorption": {"log10_prefactor_per_second_at_250_C": 14.7, "log10_rate_constant_per_second": {"r²SCAN+rVV10": [7.1, 8.5, 9.5], "rev-vdW-DF2": [9.1, 10.2, 10.9], "optB88-vdW": [10.1, 11.0, 11.6], "spread": [3.0, 2.5, 2.1]}}}, "fastest_reaction_by_r²SCAN+rVV10_at_250_C": {"equation": "H₂ → H* + H*", "doubts": ["Some of these results are doubtful; see the notes after them."], "sort": "scission of its H–H bond", "lengths_at_its_top_Å": {"H–H, parting": 1.17}, "bader_charge_of_the_gas's_atoms_at_its_end_e": -0.56, "barrier_eV": {"r²SCAN+rVV10": 0.02, "rev-vdW-DF2": 0.03, "optB88-vdW": 0.04, "spread": "0.02 eV"}, "top_eV": {"r²SCAN+rVV10": -0.66, "rev-vdW-DF2": -0.48, "optB88-vdW": -0.38, "spread": "0.28 eV (42%)"}, "reaction_energy_eV": {"r²SCAN+rVV10": -1.38, "rev-vdW-DF2": -1.17, "optB88-vdW": -1.04, "spread": "0.34 eV (25%)"}, "vibrations": "calculated", "notes_on_the_results": {"doubts": ["By r²SCAN+rVV10 at 250 °C its H could return within a second, so its rate holds only if that H is carried off."]}}, "log10_rate_of_the_fastest_reaction_per_site_per_second": {"r²SCAN+rVV10": [6.3, 6.2, 6.2], "rev-vdW-DF2": [6.3, 6.2, 6.2], "optB88-vdW": [6.3, 6.2, 6.2], "spread": [0.0, 0.0, 0.0]}, "notes_on_the_results": {"doubts": ["The bound molecule has a bond far longer than in the gas (H–H, by 28%), so it's only loosely called whole."]}}}, "co_reactant_on_what_the_precursor_leaves_at_250_C": {"hydroxylated Si₃N₄": {"the_fragment": "It's the product of O–H* + Ru(dmpd)₂ → O–Ru(dmpd)* + Hdmpd. The fragment is taken as given. By r²SCAN+rVV10 at 250 °C and 10 Pa it forms at 10^-3.5 s⁻¹ for each site. That first reaction has doubts of its own. An atom that is called the face's may be the fragment's.", "cell": "1.50 nm², 168 atoms before the gas, 1×1 k-points and 540 eV", "whole_molecule": {"shortest_distances_Å": {"its H to the face's Ru": 1.68}, "its_most_stretched_bond": "H–H, by 18%", "bader_charge_of_the_bound_molecule_e": -0.02, "binding_energy_eV": {"r²SCAN+rVV10": -0.3, "rev-vdW-DF2": -0.2, "optB88-vdW": -0.18, "HSE06-D3(BJ)": -0.28, "ωB97M-V": -0.26, "spread": "0.12 eV (40%)"}, "vibrations": "calculated", "desorption": {"log10_prefactor_per_second_at_250_C": 13.9, "log10_rate_constant_per_second": {"r²SCAN+rVV10": [8.9, 9.9, 10.5], "rev-vdW-DF2": [9.1, 10.0, 10.7], "optB88-vdW": [10.2, 10.9, 11.4], "HSE06-D3(BJ)": [8.6, 9.6, 10.3], "ωB97M-V": [9.8, 10.5, 11.1], "spread": [1.6, 1.3, 1.1]}}}, "fastest_reaction_by_r²SCAN+rVV10_at_250_C": {"equation": "Ru(dmpd)* + H₂ → RuH* + Hdmpd", "doubts": ["Some of these results are doubtful; see the notes after them."], "sort": "transfer of its hydrogen to the fragment's dmpd", "lengths_at_its_top_Å": {"H–H, parting": 1.38, "H–C, forming": 1.69, "Ru–H, forming": 1.63}, "earlier_saddle_on_the_way_to_the_bound_molecule_eV": {"r²SCAN+rVV10": 0.13, "rev-vdW-DF2": 0.21, "optB88-vdW": 0.15, "HSE06-D3(BJ)": 0.18, "ωB97M-V": 0.1, "spread": "0.11 eV (85%)"}, "barrier_eV": {"r²SCAN+rVV10": 0.29, "rev-vdW-DF2": 0.25, "optB88-vdW": 0.27, "HSE06-D3(BJ)": 0.28, "ωB97M-V": 0.39, "spread": "0.14 eV (48%)"}, "top_eV": {"r²SCAN+rVV10": -0.01, "rev-vdW-DF2": 0.05, "optB88-vdW": 0.1, "HSE06-D3(BJ)": 0.0, "ωB97M-V": 0.13, "spread": "0.14 eV"}, "reaction_energy_with_the_by_product_in_the_gas_eV": {"r²SCAN+rVV10": 2.68, "rev-vdW-DF2": 2.93, "optB88-vdW": 2.92, "HSE06-D3(BJ)": 2.34, "ωB97M-V": 2.39, "spread": "0.59 eV (22%)"}, "the_same_with_the_product_settled_to_a_lower_form_which_the_rates_do_not_use_eV": {"r²SCAN+rVV10": 2.17, "rev-vdW-DF2": 2.5, "optB88-vdW": 2.5, "HSE06-D3(BJ)": 1.87, "ωB97M-V": 1.94, "spread": "0.63 eV (29%)"}, "desorption_barrier_of_the_by_product_eV": {"r²SCAN+rVV10": 2.87, "rev-vdW-DF2": 3.03, "optB88-vdW": 3.0, "HSE06-D3(BJ)": 2.55, "ωB97M-V": 2.48, "spread": "0.55 eV (19%)"}, "vibrations": "calculated and estimated", "log10_prefactor_per_second_at_250_C": 13.2, "notes_on_the_results": {"doubts": ["By r²SCAN+rVV10 at 250 °C its product mostly falls back, so its rate rests on the assumed further step, and would be higher if that is quicker.", "The total spin changes on its way, and that crossing wasn't calculated.", "The bound molecule, or a like form of it, lies on its path, past a saddle at +0.13 eV in r²SCAN+rVV10. That saddle counts in the rate from the gas and in desorption, though another way in might be lower. The top that is given is the highest after it, and its vibrations are estimated."]}}, "log10_rate_of_the_fastest_reaction_per_site_per_second": {"r²SCAN+rVV10": [-8.8, -9.0, -9.2], "rev-vdW-DF2": [-10.0, -10.0, -10.0], "optB88-vdW": [-10.2, -10.1, -10.1], "HSE06-D3(BJ)": [-8.7, -8.9, -8.2], "ωB97M-V": [-9.7, -9.7, -8.6], "spread": [1.5, 1.2, 1.9]}, "other_reactions": [{"equation": "Ru(dmpd)* + H₂ → RuH(dmpd)* + H*, with that H on an atom that held the fragment", "doubts": ["Some of these results are doubtful; see the notes after them."], "r²SCAN+rVV10": {"top_eV": 0.48, "reaction_energy_eV": -0.14}, "notes_on_the_results": {"doubts": ["At 250 °C its product mostly falls back.", "Its reaction energy is that of a lower form of the product, to which no way was calculated."]}}]}}, "comparison": {"about": "These are calculated steps on ideal slabs, and no forecast of whether or where a film grows, even where the methods agree. A rule that we built on such steps called 22 of 50 published cases of selective deposition rightly (44%), where always saying “no selectivity” gets 25. What follows comes from the same states as the rates above. The precursor's uptake is how often an empty site gains it for at least a second. Where the bound molecule stays that long, every collision is assumed to count, less any that a calculated saddle before that state turns back. Otherwise it's the collisions times the chance of its likeliest reaction that leaves its central atom there. It has a range where a product can fall back or carry that atom off, or where the whole molecule, if it ignored its neighbours, would fill most sites but leaves within a second, as the further step that uses that state up takes a second or no time. Where r²SCAN+rVV10 has a by-product leave within that second, its calculated exit is the further step, and gives no range.", "log10_of_the_precursor's_uptake_on_Ru(0001)_over_that_on_hydroxylated Si₃N₄": {"r²SCAN+rVV10": [9.6, 7.6, 7.0], "rev-vdW-DF2": [9.7, 8.2, 7.6], "optB88-vdW": [6.7, 5.2, 4.9], "spread": [3.0, 3.0, 2.7]}, "at_250_C": "By r²SCAN+rVV10, on Ru(0001) the precursor binds by 3.7 eV and stays, and is assumed to be taken up at every collision, which is an upper limit, as any barrier on its way in is left out. On Ru(0001) its bound state already has a bond far longer than in the gas, and so is partly reacted. On hydroxylated Si₃N₄ the precursor is taken up by reacting (O–H* + Ru(dmpd)₂ → O–Ru(dmpd)* + Hdmpd), at about 10^-4 s⁻¹. On hydroxylated Si₃N₄ that reaction may have an easier way than the one that is given, so the rate may be too low. Its calculated uptake is at least tenfold faster on Ru(0001) by all 3 methods."}}